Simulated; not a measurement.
{"formula": "InPS4", "space_group": "I-4", "property": "point defect", "of": {"defect": "Mg on In's site"}, "method": {"name": "HSE06 supercell at one k-point, with the atoms held where r²SCAN left them after a search in PBEsol, and corrected for its size", "program": "VASP 6.6.1, with our DFT code for the band gap and the permittivities, and pydefect 0.10.1 for the correction", "known_error": "Only two deep acceptors' levels were checked, which were 0.06 and 0.13 eV deeper than measured; it binds localised holes less deeply than our study in r²SCAN, by up to 2 eV in the widest gaps."}, "notes": ["Charges from +3 to −1 were calculated, in a supercell of 48 atoms whose images lie 11.5 Å apart. There, at one mean-value k-point, away from Γ, VASP relaxed 19 defect structures with PBEsol, and then, with r²SCAN, the best at each charge that the defect held. A relaxation stops, often at its first step in the second functional, once it is predicted to gain under 4 meV more in the first or 8 meV in the second, and that gain is counted. One that runs out of steps may have up to 50 meV left. The size correction (after Kumagai and Oba) uses a static permittivity of 7.6 to 10.1 by axis.", "This Mg has no valence electron left to give once the defect's charge is −1, so at +1 the further holes are on the host's atoms. Only the nearest neighbours are listed, so longer bonds may be left out.", "The remaining notes are on the crystal's structure and ground state.", "The gap in r²SCAN is typically 20 to 30% too narrow, by our tests."], "caution": "Some of these results are doubtful; see the notes after them.", "values": {"host_band_gap_eV": 3.5, "stable_charges": null, "transition_levels": [{"charges": "+1/-1", "above_valence_band_eV": null, "below_conduction_band_eV": null}]}, "structure": {"cell": {"a": 5.757, "c": 9.043}, "sites": [["In", "2a", 0, 0, 0], ["P", "2c", 0, 0.5, 0.25], ["S", "8g", 0.1953, 0.2688, 0.3693]], "relaxed_in": "r²SCAN", "starting_structure": "a measured one from the Crystallography Open Database"}, "ground_state": {"method": "r²SCAN", "program": "our DFT code", "energy_above_hull_meV_per_atom": 0, "magnetic_order": "none"}, "notes_on_the_results": {"notes": ["VASP then ran HSE06 on five of the defect's structures and on the perfect cell, with the atoms held. Those are the states that were stable in r²SCAN or might become so, and the hybrid hasn't tested any other charge. The valence-band top is the perfect cell's highest level, moved by r²SCAN's step from its k-point to the true top, and the gap of 3.5 eV is HSE06's by our DFT code.", "As the Fermi level rises through the gap, the defect's charge seems to go from +1 to −1. (+1/−1) isn't settled: at a charge of 0, the study in r²SCAN, with self-interaction taken out, traps its hole, and the hybrid binds it less than that study does, and by under 0.6 eV if at all, on a structure from that study. Whatever that state's energy, the charges +1 and −1 cross 0.57 eV above the valence-band top and 2.93 eV below the conduction-band bottom, so the acceptor level is at least that deep. The charge of +1 may not be stable at all, since the state at a charge of 0 may lie lower.", "Counting from the valence-band top, the study from r²SCAN's energies, in the same gap, has (+1/0) unsettled at 0.24 eV; (0/−1) at 0.73 eV. That study's energy at a charge of 0 isn't plain r²SCAN's, whose self-interaction tends to spread a carrier. The trapped hole's energy is taken from its orbital, as calculated in the same structure without that carrier.", "At a charge of −1, it has 4 S at 2.46 Å, where In had 4 S at 2.50 Å. At a charge of +1, it has 4 S at 2.42 to 2.72 Å, where In had 4 S at 2.50 Å, and lies 0.5 Å off the site, and one In atom has moved 1.2 Å towards the defect's site, and two S have formed a bond of 2.14 Å.", "With self-interaction taken out, the study in r²SCAN traps a hole 0.73 eV from the valence-band top, at a charge of 0. Methods can differ by half an eV or more on such a carrier, even on one structure.", "These further numbers aren't settled. A state at a charge of 0 isn't counted, since a carrier is bound less than in r²SCAN with its self-interaction taken out. If it is counted, then by HSE06's own states, at +3, +1, 0 and −1, the metastable (0/−1) lies 0.35 eV above the valence-band top.", "HSE06 often makes so wide a gap too narrow, by a few tenths of an eV or, in the widest, by over 2 eV, so levels may lie further from one edge or both than is given, and one just inside the true gap may be missed.", "The remaining notes are on the crystal's structure and ground state.", "Learned potentials relaxed some other structures of this formula and put them higher, and DFT didn't calculate them, so one may still be lower."]}, "run_times": {"this_property": ["Our DFT code, r²SCAN single point (6 atoms, 4×4×4 k-mesh): 6 s on 4 vCPUs (AMD EPYC).", "Our DFT code, HSE06 single point with band energies (6 atoms, 4×4×4 k-mesh, bands at 1 k-point): 15 s on 16 vCPUs (AMD EPYC).", "Our DFT code, r²SCAN single point with band energies (6 atoms, 5×5×5 k-mesh, bands at 4 k-points): 7 s on 4 vCPUs (AMD EPYC).", "Our DFT code, r²SCAN DFPT Γ-point phonons, permittivity and Born charges with their ground state (6 atoms, 5×5×5 k-mesh, further k-points of its own for the field's response): 17 s on 16 vCPUs (AMD EPYC).", "pydefect, finite-size charge corrections, 28 runs: 2 to 3 s each on 4 vCPUs, summing to 57 s.", "Its runs, timed or not, include those on the perfect crystal, and the semilocal search for the defect's structures."]}}